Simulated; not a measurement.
{"formula": "SrYRh2In4", "space_group": "Amm2", "property": "plasma frequency and Fermi velocity", "method": {"name": "r²SCAN", "program": "The DFT code and BoltzTraP2 26.3.1", "known_error": "In our tests on 28 metals, its plasma frequencies missed the measured ones by 13% in the median and were mostly too high, most of all in the magnets Fe and FeSn, at 1.7 and 2.6 times the measured."}, "notes": ["BoltzTraP2 interpolated the bands from 505 irreducible k-points. The sums over the Fermi surface are at 300 K, without spin–orbit coupling. The plasma frequency is Drude's, unscreened. All electrons are taken to have one mean free path λ, which isn't calculated. Correlations that make electrons heavier are left out."], "values": {"plasma_frequency_eV": 4.04, "rms_fermi_velocity_1e5_m_per_s": 5.37, "resistivity_times_mean_free_path_1e-16_ohm_m2": 17.0, "lowest_plasma_frequency_eV": 3.78, "highest_plasma_frequency_eV": 4.33, "resistivity_times_mean_free_path_along_best_axis_1e-16_ohm_m2": 14.8, "resistivity_times_mean_free_path_along_worst_axis_1e-16_ohm_m2": 20.3}, "structure": {"cell": {"a": 7.888, "b": 4.423, "c": 10.37}, "sites": [["Sr", "2a", 0, 0, 0], ["Y", "2b", 0.5, 0, 0.129], ["Rh", "2a", 0, 0, 0.2789], ["Rh", "2b", 0.5, 0, 0.8506], ["In", "4c", 0.2014, 0, 0.7133], ["In", "4c", 0.3057, 0, 0.4153]], "relaxed_in": "r²SCAN", "starting_structure": "a calculated one from the Open Quantum Materials Database"}, "ground_state": {"method": "r²SCAN", "program": "dft", "energy_above_hull_meV_per_atom": 42, "magnetic_order": "none"}, "notes_on_the_results": {"notes": ["The plasma frequency is 4.33 eV along b, 3.99 along a and 3.78 along c, with a root mean square of 4.04. On their own k-mesh, these sums have 0.49 states per eV and atom at the Fermi level.", "The resistivity times λ is 14.8 × 10⁻¹⁶ Ω m² along b, 16.7 along a and 20.3 along c, with a harmonic mean of 17.0."]}, "run_times": {"this_property": ["r²SCAN single point with band energies (8 atoms, 240 k-points, bands at 90 k-points): 27 s on 4 vCPUs (AMD EPYC).", "r²SCAN single point with band energies, 4 runs (8 atoms, 240 k-points): from 19 s (bands at 228 k-points) to 25 s (bands at 320 k-points) on 16 vCPUs (AMD EPYC), summing to 89 s.", "BoltzTraP2, band interpolation and Boltzmann transport, 3 runs (8 atoms): from 5 s (5 bands, 90 irreducible k-points) to 7 s (6 bands, 505 irreducible k-points) on 4 vCPUs (AMD EPYC), summing to 17 s.", "Together these used 27 vCPU-minutes."]}}